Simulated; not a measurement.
{"formula": "La2GaTe", "space_group": "P4/mmm", "property": "orbital make-up of the electronic states", "method": {"name": "r²SCAN+rVV10, with Löwdin's projections of the states", "program": "our DFT code", "known_error": "In our tests on 61 crystals, our DFT code and VASP agreed within 0.05 eV on a centre and 1 point on a share nine times in ten, but another choice of orbitals often changes a share by 10 to 60% of itself, and typically moves a centre by 0.1 eV, or by 0.3 for an early metal's d and 0.7 for a metal's p."}, "notes": ["Our DFT code projects the states on free atoms' orbitals, made orthogonal by Löwdin's method, and our own script averages over energy, so counts and shares are approximate.", "A shell's centre is the mean energy of the middle 80% of its filled states, over all its element's atoms, and its marks are the means around their 10% and 90% points. Its count includes its share of the bonds, so a formally empty shell has one too.", "Energies are from the Fermi level, and states are counted down to −12 eV, or −17 for La 5d, Ga 4s, Ga 4p, Te 5s and Te 5p. A shell may have gaps between its marks, so its centre is a mean and needn't be a level. Weight in a distant band can pull a mark far out, and the centre too.", "Densities of states are of both spins, and are converged to about 5%, except beside narrow peaks and in dips. Those at the Fermi level are averaged over about 0.1 eV, so beside a steep edge they take in its tail.", "The rest of the states lies in shells that aren't named, such as most elements' outer s, or in no orbital, as between the atoms. Most metals' empty p shells aren't projected on, so their neighbours' counts and shares take in part of that weight.", "The d shell of La is wide enough to take in part of the neighbours' states, so its weight in the filled states and at the Fermi level can be too high.", "The f shell of La is empty in the free atom, so its count is mixed in from other states, and its weight in the filled states and at the Fermi level depends much on the projection.", "These states are calculated without spin–orbit coupling, which would split Te 5p."], "values": {"filled_shells": {"La 5d": {"electrons_per_atom": 2.2, "centre_eV": -1.86, "lower_mark_eV": null, "upper_mark_eV": -0.2}, "La 4f": {"electrons_per_atom": 0.1, "centre_eV": -1.75, "lower_mark_eV": -4.7, "upper_mark_eV": -0.1}, "Ga 4s": {"electrons_per_atom": 1.3, "centre_eV": -5.39, "lower_mark_eV": -5.8, "upper_mark_eV": -4.5}, "Ga 4p": {"electrons_per_atom": 2.1, "centre_eV": -0.66, "lower_mark_eV": -2.0, "upper_mark_eV": -0.2}, "Te 5s": {"electrons_per_atom": 1.5, "centre_eV": -11.59, "lower_mark_eV": -11.9, "upper_mark_eV": -11.3}, "Te 5p": {"electrons_per_atom": 4.3, "centre_eV": -3.36, "lower_mark_eV": -4.1, "upper_mark_eV": -2.7}}, "states_at_the_fermi_level_per_eV_per_atom": 0.75, "mean_states_per_eV_per_atom_in_ranges_from_the_fermi_level": {"−1.5 to 0 eV": 0.83, "−0.3 to 0 eV": 0.94, "0 to 0.3 eV": 0.6, "0 to 1.5 eV": 0.59}, "shares_at_the_fermi_level_percent": {"La 5d": 51, "Ga 4p": 38, "La 4f": 6, "Te 5p": 1, "the rest": 3}, "states_at_the_fermi_level_per_eV_per_atom_of_its_element": {"La 5d": 0.77, "La 4f": 0.087, "Ga 4s": 0.01, "Ga 4p": 1.15, "Te 5s": 0.002, "Te 5p": 0.044}}, "structure": {"cell": {"a": 4.513, "c": 6.37}, "sites": [["La", "1a", 0, 0, 0], ["La", "1d", 0.5, 0.5, 0.5], ["Ga", "1b", 0, 0, 0.5], ["Te", "1c", 0.5, 0.5, 0]], "relaxed_in": "r²SCAN+rVV10", "starting_structure": "a calculated one from the Open Quantum Materials Database"}, "ground_state": {"method": "r²SCAN+rVV10", "program": "our DFT code", "energy_above_hull_meV_per_atom": 114, "magnetic_order": "none"}, "notes_on_the_results": {"notes": ["Part of La 5d lies far down, among the s bands, which pull its lower mark down to −6.3 eV, so that isn't given as a value.", "Within 1.5 eV of the Fermi level the density of states, per eV and atom and averaged over about 0.1 eV, is highest (1.45) at −0.45 eV. It stays above half of that from −1.03 to +0.08 eV. Within 1.5 eV of the Fermi level it is lowest (0.14) at the lower end of that range.", "The remaining notes are on the crystal's structure and ground state.", "Another structure of this formula, one from Alexandria in space group Cmcm, lies 78 meV per atom below the crystal."]}, "run_times": {"this_property": ["Our DFT code, r²SCAN+rVV10 single point with density of states (4 atoms, 384 k-points, 2,475-point k-mesh for the density of states): 39 s on 4 vCPUs (Intel Xeon)."]}}